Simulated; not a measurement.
{"formula": "BaMoO4", "space_group": "I4_1/a", "property": "relaxed structure and ground state", "method": {"name": "RPBE", "program": "dft", "in_general": "The crystal is relaxed with density functional theory in a plane-wave PAW code, using RPBE, a GGA functional, with spin. DFT starts from a learned potential's guess (PET-MAD or PET-OMat) where that lies near the starting structure, and from the starting structure too where the guess goes far. A few collinear magnetic orders are tried wherever a moment survives, and the relaxation keeps the starting symmetry unless such an order lowers it. All this is at 0 K, for perfectly ordered crystals, without zero-point energy, spin–orbit coupling, a Hubbard U or long-range dispersion forces."}, "structure": {"origin_choice": 2, "cell": {"a": 5.742, "c": 13.243}, "sites": [["Ba", "4a", 0, 0.25, 0.125], ["Mo", "4b", 0, 0.25, 0.625], ["O", "16f", 0.1119, 0.0163, 0.7]], "relaxed_in": "RPBE", "starting_structure": "a measured one from the Crystallography Open Database", "before_relaxation": {"space_group": "I4_1/a", "origin_choice": 2, "cell": {"a": 5.585, "c": 12.829}, "sites": [["Ba", "4a", 0, 0.25, 0.125], ["Mo", "4b", 0, 0.25, 0.625], ["O", "16f", 0.1146, 0.0217, 0.7]]}}, "values": {"volume_Å3_per_atom": 18.19, "density_g_per_cm3": 4.52, "formation_energy_eV_per_atom": -2.475, "band_gap_eV": 4.04, "least_direct_gap_eV": 4.04, "magnetic_order": "none"}, "measured": ["Measured at 298 K: a = 5.585 Å and c = 12.829 Å (Nogueira et al., Journal of Applied Crystallography, 2013; COD 2300459). The relaxed volume is 9.1% larger. In the measured cell, the relaxed fractional coordinates put every atom within 0.04 Å of its measured place."], "notes_on_the_results": {"notes": ["Relaxed BaMoO₄: space group I4_1/a, 12 atoms in the primitive cell, 18.19 Å³ per atom, 4.52 g/cm³", "Neighbours: Ba has 8 O (4 at 2.85 and 4 at 2.88 Å) [BaO₈ triangular dodecahedron]. Mo has 4 O at 1.79 Å [MoO₄ tetrahedron]. O has 1 Mo at 1.79 Å and 2 Ba at 2.85 and 2.88 Å.", "Formation energy: −2.475 eV per atom, from bcc Ba (space group Im-3m), bcc Mo (space group Im-3m) and O₂ molecules.", "Magnetism: no moments survive from a start with parallel spins.", "Band gap (RPBE): 4.04 eV, direct, at Γ."]}, "run_times": {"this_calculation": ["RPBE single point, 2 runs (12 atoms): 5 s (200 k-points) and 8 s (4×4×4 k-mesh, spin-polarised) on 4 vCPUs (Intel Xeon).", "RPBE relaxation (12 atoms, 4×4×4 k-mesh, 6 steps): 16 s on 4 vCPUs (Intel Xeon).", "RPBE single point with band energies, 2 runs (12 atoms, 4×4×4 k-mesh): 3 s (bands at 3 k-points) and 17 s (bands at 62 k-points) on 4 vCPUs (Intel Xeon).", "Together these used 3.3 vCPU-minutes."]}}